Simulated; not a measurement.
{"formula": "C14H14B2N2O12Pt", "space_group": "P-1", "property": "relaxed structure and formation energy", "method": {"name": "r²SCAN+rVV10", "program": "dft", "known_error": "On molecular and organic crystals with hydrogen in our tests, none with a Hubbard U, it put 14 formation energies 0.1 eV per atom below their measured enthalpies, and made volumes 5% too small, on average. Its competing phases and elements may have used any of our builds. Put on one zero, their energies agreed within 0.13 meV per atom in nine of ten, but about one magnetic run in fifty ended in another state."}, "notes": ["The values with spin–orbit coupling rest on a further run, with no atom moved. All the others leave it out.", "The hull is built from a list of measured and predicted phases of these elements, in the same method. Most of those were relaxed by a learned potential and then loosely by DFT, which in a few left the potential's cell as it was.", "In our tests the cohesive energies of 22 transition metals missed by 0.4 eV per atom on average, and a compound carries its elements' errors in proportion.", "The formation energy leaves out zero-point energy, which matters with so much hydrogen, and in our tests those of compounds rich in N–H bonds lay 0.06 to 0.19 eV per atom below their measured enthalpies.", "The cohesive energy is relative to free atoms, and not to free molecules.", "An organic compound can lie far above the hull and still keep, since its bonds change only over high barriers.", "The groups are judged by their atoms' distances, and leave out bonds to metals.", "A label such as H1 counts that element's sites, in the structure's order.", "Our list of phases has no other structure of this formula, so none was compared.", "With spin–orbit coupling a gap in r²SCAN+rVV10 is usually too narrow, so it needn't be nearer the real one than the gap without."], "caution": "Some of these results are doubtful; see the notes after them.", "structure": {"cell": {"a": 3.543, "b": 10.005, "c": 12.564, "alpha": 103.26, "beta": 96.93, "gamma": 96.8}, "sites": [["N", "2i", 0.0426, 0.4164, 0.7624], ["H", "2i", 0.0961, 0.8843, 0.6889], ["H", "2i", 0.1238, 0.6501, 0.1033], ["H", "2i", 0.1593, 0.5125, 0.8145], ["H", "2i", 0.1985, 0.4776, 0.6259], ["H", "2i", 0.2754, 0.3342, 0.3614], ["H", "2i", 0.3426, 0.9439, 0.4202], ["H", "2i", 0.3821, 0.8901, 0.219], ["Pt", "1a", 0, 0, 0], ["B", "2i", 0.009, 0.7578, 0.5409], ["C", "2i", 0.07, 0.7377, 0.4163], ["C", "2i", 0.0672, 0.3918, 0.6542], ["C", "2i", 0.1149, 0.681, 0.1914], ["C", "2i", 0.2342, 0.8403, 0.3695], ["C", "2i", 0.2575, 0.8121, 0.257], ["C", "2i", 0.3257, 0.2393, 0.1601], ["C", "2i", 0.4418, 0.2608, 0.0508], ["O", "2i", 0.103, 0.1254, 0.1548], ["O", "2i", 0.1639, 0.8803, 0.6158], ["O", "2i", 0.2113, 0.3491, 0.4371], ["O", "2i", 0.2833, 0.1669, 0.9638], ["O", "2i", 0.3303, 0.6356, 0.948], ["O", "2i", 0.442, 0.3311, 0.2454]], "relaxed_in": "r²SCAN+rVV10", "before_relaxation": {"source": "a measured one from the Crystallography Open Database", "space_group": "P-1", "cell": {"a": 3.659, "b": 10.172, "c": 12.576, "alpha": 103.24, "beta": 96.89, "gamma": 98.1}, "sites": [["N", "2i", 0.0582, 0.4172, 0.7637], ["H", "2i", 0.1091, 0.8793, 0.6749], ["H", "2i", 0.1106, 0.6571, 0.114], ["H", "2i", 0.1498, 0.4978, 0.8049], ["H", "2i", 0.1913, 0.4614, 0.6269], ["H", "2i", 0.2257, 0.3292, 0.3708], ["H", "2i", 0.3242, 0.9248, 0.4118], ["H", "2i", 0.3626, 0.8753, 0.2249], ["Pt", "1a", 0, 0, 0], ["B", "2i", 0.0053, 0.7581, 0.5403], ["C", "2i", 0.0621, 0.7367, 0.415], ["C", "2i", 0.0797, 0.3919, 0.6554], ["C", "2i", 0.1007, 0.6781, 0.1894], ["C", "2i", 0.2275, 0.8372, 0.3675], ["C", "2i", 0.2493, 0.8082, 0.2555], ["C", "2i", 0.3133, 0.2398, 0.1585], ["C", "2i", 0.4409, 0.2579, 0.0492], ["O", "2i", 0.0926, 0.1269, 0.1534], ["O", "2i", 0.1613, 0.8803, 0.6135], ["O", "2i", 0.2067, 0.3481, 0.4367], ["O", "2i", 0.2967, 0.1615, 0.9631], ["O", "2i", 0.3334, 0.6394, 0.9488], ["O", "2i", 0.4199, 0.3336, 0.2423]]}}, "values": {"formation_energy_eV_per_atom": -0.68, "energy_above_hull_meV_per_atom": 230, "cohesive_energy_eV_per_atom": 5.19, "band_gap_eV": 1.94, "gap_is_direct": true, "least_direct_gap_eV": 1.94, "density_g_per_cm3": 2.42, "volume_Å3_per_atom": 9.45, "magnetic_order": "none", "formation_energy_with_spin_orbit_eV_per_atom": -0.679, "band_gap_with_spin_orbit_eV": 1.69, "least_direct_gap_with_spin_orbit_eV": 1.69, "covalent_groups_of_non_metals_per_formula_unit": {"C5H7BNO2": 2, "C2O4": 2}, "dimensions_of_bonding": 0, "is_polar": false, "nearest_neighbours_Å": {"H–O": 0.97, "N–H": 1.04, "H–C": 1.08, "C–O": 1.23, "B–O": 1.35, "C–C": 1.38, "Pt–O": 2.02}, "neighbours": {"N": "1 H at 1.04 Å and 2 C at 1.34 Å (C–N–C 123°)", "H1": "1 O at 0.97 Å, facing 1 O at 2.18 Å (O–H···O 174°)", "H2, H4, H6 and H7": "1 C at 1.08 Å", "H3": "1 N at 1.04 Å, facing 1 O at 1.82 Å (N–H···O 155°)", "H5": "1 O at 0.99 Å, facing 1 O at 1.63 Å (O–H···O 170°)", "Pt": "4 O at 2.02 Å [PtO₄ square, angles 83 to 97°]", "B": "2 O at 1.35 and 1.37 Å (126° apart) and 1 C at 1.58 Å", "C1": "2 C at 1.39 and 1.40 Å (117° apart) and 1 B at 1.58 Å", "C2 and C3": "1 H at 1.08 Å, 1 N at 1.34 Å and 1 C at 1.38 to 1.39 Å (N–C–C 119 to 121°)", "C4 and C5": "1 H at 1.08 Å and 2 C at 1.38 to 1.40 Å (C–C–C 119 to 121°)", "C6 and C7": "2 O at 1.23 to 1.29 Å (125° apart) and 1 C at 1.53 Å", "O1 and O4": "1 C at 1.28 to 1.29 Å and 1 Pt at 2.02 Å (C–O–Pt 112°)", "O2 and O3": "1 H at 0.97 to 0.99 Å and 1 B at 1.35 to 1.37 Å", "O5 and O6": "1 C at 1.23 Å"}, "shortest_distances_of_other_pairs_Å": {"Pt–Pt": 3.54}, "lowest_mixture_of_other_formulas": [{"formula": "NH4HCO3", "space_group": "Pccn", "share_of_atoms": 0.444, "formation_energy_eV_per_atom": -0.965, "structure_is_from": "the Materials Project"}, {"formula": "C", "share_of_atoms": 0.256}, {"formula": "H3BO3", "space_group": "P3_2", "share_of_atoms": 0.156, "formation_energy_eV_per_atom": -1.633, "structure_is_from": "the Materials Project"}, {"formula": "HBO2", "space_group": "P2_1/c", "share_of_atoms": 0.089, "formation_energy_eV_per_atom": -2.038, "structure_is_from": "the Materials Project"}, {"formula": "CO2", "space_group": "Pa-3", "share_of_atoms": 0.033, "formation_energy_eV_per_atom": -1.384, "structure_is_from": "the Materials Project"}, {"formula": "Pt", "share_of_atoms": 0.022}], "energy_above_that_mixture_meV_per_atom": 230}, "measured": ["Measured at 173 K: a = 3.659 Å, b = 10.172 Å, c = 12.576 Å, α = 103.24°, β = 96.89° and γ = 98.10° (Kara et al., New Journal of Chemistry, 2006; COD 7052294). The relaxed volume is 4.5% smaller. In the measured cell, the relaxed fractional coordinates put every atom but H within 0.10 Å of its measured place, and every H within 0.24 Å. A measured place of H is often rough, above all where it was found with X-rays, which hardly see H and put it too near the atom that it is bonded to.", "Measured: volume 10.03 Å³/atom (173 K, diffraction).", "Measured: volume 9.90 Å³/atom (173 K, diffraction)."], "notes_on_the_results": {"notes": ["DFT reaches this structure both by itself and after a learned potential has taken the relaxation's first steps. No distortion of lower symmetry was looked for, except any that an order of spins or orbitals brings, so the crystal may be unstable against one.", "The strongest bonds, judged by their lengths, form separate C₅H₇BO₂N and PtC₄O₈ groups, and the shortest contact between those is H–O at 1.63 Å. Between atoms other than H it is O–O at 2.61 Å.", "The formation energy is relative to N₂ molecules, H₂ molecules, fcc Pt, α-rhombohedral B, graphite and O₂ molecules.", "No moments survive from a start with parallel spins.", "The band gap is direct, at the zone-boundary point k = (−0.5, 0.5, 0.5). The valence bands are as high at the zone-boundary point k = (0.5, 0, 0), to within 0.01 eV. Here k is in the reciprocal axes of the conventional cell.", "In our tests on crystals of molecules, so narrow a gap in r²SCAN+rVV10 was typically 25 to 40% narrower than HSE06's."]}, "run_times": {"relaxation_and_ground_state": ["The learned potential PET-MAD, first guess at the structure, which DFT may not use (45 atoms): 21 s on 4 vCPUs (Intel Xeon).", "r²SCAN+rVV10 single point, 3 runs (45 atoms): from 8 s (16 k-points) to 16 s (24 k-points, spin-polarised) on 16 vCPUs (AMD EPYC), summing to 38 s.", "r²SCAN+rVV10 relaxation, 5 runs (45 atoms): from 11 s (24 k-points, 2 steps) to 30 s (24 k-points, 13 steps) on 16 vCPUs (AMD EPYC), summing to 93 s.", "r²SCAN+rVV10 single point with band energies, 2 runs (45 atoms, 24 k-points): 12 s (bands at 29 k-points) and 22 s (bands at 105 k-points) on 16 vCPUs (AMD EPYC).", "r²SCAN+rVV10+SOC single point with band energies, 2 runs (45 atoms, 16 k-points): 18 s (bands at 12 k-points) and 22 s (with a search for the band edges over many further k-points) on 16 vCPUs (AMD EPYC).", "Together these used 56 vCPU-minutes."]}}